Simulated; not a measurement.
{"formula": "La2Ag2Zn3", "space_group": "C2/m", "property": "orbital make-up of the electronic states", "method": {"name": "r²SCAN, with Löwdin's projections of the states", "program": "our DFT code", "known_error": "In our tests on 61 crystals, our DFT code and VASP agreed within 0.05 eV on a centre and 1 point on a share nine times in ten, but another choice of orbitals often changes a share by 10 to 60% of itself, and typically moves a centre by 0.1 eV, or by 0.3 for an early metal's d and 0.7 for a metal's p."}, "notes": ["Our DFT code projects the states on free atoms' orbitals, made orthogonal by Löwdin's method, and our own script averages over energy, so counts and shares are approximate.", "A shell's centre is the mean energy of the middle 80% of its filled states, over all its element's atoms, and its marks are the means around their 10% and 90% points. Its count includes its share of the bonds, so a formally empty shell has one too.", "In our tests against measurement (in arXiv:1505.05245 and arXiv:2007.11150), r²SCAN put the d states of Zn and Cd 1.6 to 3.2 eV too high.", "Energies are from the Fermi level, and states are counted down to −12 eV, or −17 for La 5d and Zn 3d. A shell may have gaps between its marks, so its centre is a mean and needn't be a level. Weight in a distant band can pull a mark far out, and the centre too.", "Densities of states are of both spins, and are converged to about 5%, except beside narrow peaks and in dips. Those at the Fermi level are averaged over about 0.1 eV, so beside a steep edge they take in its tail.", "The rest of the states lies in shells that aren't named, such as most elements' outer s, or in no orbital, as between the atoms. Most metals' empty p shells aren't projected on, so their neighbours' counts and shares take in part of that weight.", "The d shell of La is wide enough to take in part of the neighbours' states, so its weight in the filled states and at the Fermi level can be too high.", "The f shell of La is empty in the free atom, so its count is mixed in from other states, and its weight in the filled states and at the Fermi level depends much on the projection."], "structure": {"cell": {"a": 10.478, "b": 4.691, "c": 6.754, "beta": 112.81}, "sites": [["La", "4i", 0.3485, 0, 0.2307], ["Ag", "4i", 0.3497, 0, 0.7429], ["Zn", "2a", 0, 0, 0], ["Zn", "4i", 0.088, 0, 0.4083]], "relaxed_in": "r²SCAN", "starting_structure": "a calculated one from the Alexandria database"}, "values": {"filled_shells": {"La 5d": {"electrons_per_atom": 2.7, "centre_eV": -1.81, "lower_mark_eV": -5.6, "upper_mark_eV": -0.2}, "La 4f": {"electrons_per_atom": 0.2, "centre_eV": -1.58, "lower_mark_eV": -5.6, "upper_mark_eV": -0.1}, "Ag 4d": {"electrons_per_atom": 9.8, "centre_eV": -5.17, "lower_mark_eV": -5.9, "upper_mark_eV": -4.6}, "Zn 3d": {"electrons_per_atom": 10.0, "centre_eV": -7.34, "lower_mark_eV": -7.7, "upper_mark_eV": -6.9}}, "states_at_the_fermi_level_per_eV_per_atom": 0.58, "mean_states_per_eV_per_atom_in_ranges_from_the_fermi_level": {"−1.5 to 0 eV": 0.53, "−0.3 to 0 eV": 0.61, "0 to 0.3 eV": 0.56, "0 to 1.5 eV": 0.64}, "shares_at_the_fermi_level_percent": {"La 5d": 57, "La 4f": 6, "Ag 4d": 2, "Zn 3d": 1, "the rest": 34}, "states_at_the_fermi_level_per_eV_per_atom_of_its_element": {"La 5d": 1.16, "La 4f": 0.12, "Ag 4d": 0.042, "Zn 3d": 0.007}}, "ground_state": {"method": "r²SCAN", "program": "our DFT code", "energy_above_hull_meV_per_atom": 38, "magnetic_order": "none"}, "notes_on_the_results": {"notes": ["Within 1.5 eV of the Fermi level the density of states, per eV and atom and averaged over about 0.1 eV, is highest (0.80) at −0.45 eV. Within 1.5 eV of the Fermi level it is lowest (0.27) at the lower end of that range."]}, "run_times": {"this_property": ["Our DFT code, r²SCAN single point with density of states (7 atoms, 486 k-points, 2,816-point k-mesh for the density of states): 34 s on 16 vCPUs (AMD EPYC)."]}}